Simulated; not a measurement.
{"formula": "IrTe6Cl3", "space_group": "R-3c", "property": "Bader charges", "method": {"name": "r²SCAN+rVV10, with Bader's analysis of the density", "program": "our DFT code", "known_error": "In our tests on over 100 crystals, our DFT code's and VASP's mean charges of an element differed by 0.01 e in the median, and by about 0.3 e at most, in perchlorates, where our DFT code's match a calculation with all the electrons."}, "notes": ["A Bader charge is not an oxidation state: in a salt it's usually smaller, and in an alloy it also counts how the atoms share the space.", "Our own script averages the atoms' charges, and gives any maximum of the density on a bond between two like atoms of a non-metal or metalloid to those atoms.", "The values leave out spin–orbit coupling.", "The remaining notes are on the crystal's structure and ground state.", "In our tests on compounds of Rh, Ir, Pd, Pt or Au with oxygen or a halogen, the gap in r²SCAN+rVV10 was typically 30 to 50% narrower than HSE06's, which may itself be too wide.", "With spin–orbit coupling a gap in r²SCAN+rVV10 is usually too narrow, so it needn't be nearer the real one than the gap without."], "caution": "The crystal's structure or ground state is in some doubt; see the notes after the results.", "values": {"mean_charges_e": {"Ir": -0.32, "Te": 0.35, "Cl": -0.59}, "mean_basin_volumes_Å3": {"Ir": 19.8, "Te": 29.8, "Cl": 30.9}}, "structure": {"cell": {"a": 14.407, "c": 9.726}, "sites": [["Ir", "6a", 0, 0, 0.25], ["Te", "36f", 0.0785, 0.1762, 0.0949], ["Cl", "18e", 0.7312, 0, 0.25]], "relaxed_in": "r²SCAN+rVV10", "starting_structure": "a calculated one from the Materials Project"}, "ground_state": {"method": "r²SCAN+rVV10", "program": "our DFT code", "energy_above_hull_meV_per_atom": 0, "magnetic_order": "none"}, "notes_on_the_results": {"notes": ["The remaining notes are on the crystal's structure and ground state.", "The ground state's band edges weren't searched for again with spin–orbit coupling, so its gap with that may be too wide."]}, "run_times": {"this_property": ["Our DFT code, r²SCAN+rVV10 single point with Bader charges (20 atoms, 80 k-points): 12 s on 16 vCPUs (AMD EPYC)."]}}